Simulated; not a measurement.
{"formula": "Sc2UO6", "space_group": "P4_2/mnm", "property": "Bader charges", "method": {"name": "r²SCAN, with Bader's analysis of the density", "program": "our DFT code", "known_error": "In our tests on over 100 crystals, our DFT code's and VASP's mean charges of an element differed by 0.01 e in the median, and by about 0.3 e at most, in perchlorates, where our DFT code's match a calculation with all the electrons."}, "notes": ["A Bader charge is not an oxidation state: in a salt it's usually smaller, and in an alloy it also counts how the atoms share the space.", "Our own script averages the atoms' charges, and gives any maximum of the density on a bond between two like atoms of a non-metal or metalloid to those atoms.", "The values leave out spin–orbit coupling.", "The remaining notes are on the crystal's structure and ground state.", "Where empty 5f levels set the gap, that in r²SCAN can be far narrower than a hybrid functional's, and we haven't tested it against measurement.", "With spin–orbit coupling a gap in r²SCAN is usually too narrow, so it needn't be nearer the real one than the gap without."], "values": {"mean_charges_e": {"Sc": 2.14, "U": 3.02, "O": -1.22}, "mean_basin_volumes_Å3": {"Sc": 8.5, "U": 14.2, "O": 14.1}}, "structure": {"cell": {"a": 4.857, "c": 9.815}, "sites": [["Sc", "4e", 0, 0, 0.3348], ["U", "2a", 0, 0, 0], ["O", "4f", 0.3048, 0.3048, 0], ["O", "8j", 0.3092, 0.3092, 0.3356]], "relaxed_in": "r²SCAN", "starting_structure": "a calculated one from the Alexandria database"}, "ground_state": {"method": "r²SCAN", "program": "our DFT code", "energy_above_hull_meV_per_atom": 0, "magnetic_order": "none"}, "run_times": {"this_property": ["Our DFT code, r²SCAN single point with Bader charges (18 atoms, 192 k-points): 35 s on 4 vCPUs (Intel Xeon)."]}}